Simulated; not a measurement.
{"formula": "CeOs4P12", "space_group": "Im-3", "property": "magnetic ground state among collinear orders", "method": {"name": "r²SCAN", "program": "dft", "known_error": "On compounds of Ce, Yb and the actinides in our tests, it told rightly whether a magnet has a net moment or is an antiferromagnet in 29 of 41, and gave moments to 30 of 43 that have no magnetic order."}, "notes": ["The moments are spins alone, and a site's is that within a sphere whose radius is about 0.4 of its atom's shortest bond.", "The values with spin–orbit coupling rest on a further run, with no atom moved and the spins started along c. All the others leave it out.", "r²SCAN leaves the 4f electron of trivalent Ce at the Fermi level, which can make an insulator a metal. A partly filled 4f shell has several states in r²SCAN, and a calculation can end in one that is up to 0.1 eV per atom above the lowest.", "In our tests on intermetallic compounds and pnictides of trivalent Ce, HSE06 closed so narrow a gap in about half, and widened it in most others. So the gap in r²SCAN can be too wide as well as too narrow, and the crystal may be a metal.", "The moment on Ce is the spin alone, without the orbital moment, which opposes the spin and is usually larger."], "caution": "Some of these results are doubtful; see the notes after them.", "values": {"magnetic_order": "antiferromagnetic", "kind_of_order_is_decided_in_this_method": true, "net_moment_μB_per_formula_unit": 0.0, "site_moments_μB": {"Ce": [0.56, -0.56]}, "with_spin_orbit": {"sizes_of_spin_moments_μB": {"Ce": 0.47}}, "without_it_on_the_same_k_points": {"sizes_of_spin_moments_μB": {"Ce": 0.56}}, "list_of_orders": [{"order": "the ground state's order (spins opposed in all of the Ce–Ce pairs at 7.01 Å)", "energy_meV_per_magnetic_atom": -17.1}, {"order": "spins opposed in half of the Ce–Ce pairs at 7.01 Å", "energy_meV_per_magnetic_atom": -9.6}, {"order": "no moments", "energy_meV_per_magnetic_atom": 0}]}, "structure": {"cell": {"a": 8.09}, "sites": [["Ce", "2a", 0, 0, 0], ["Os", "8c", 0.25, 0.25, 0.25], ["P", "24g", 0, 0.1432, 0.3557]], "relaxed_in": "r²SCAN", "starting_structure": "a calculated one from the Materials Project"}, "ground_state": {"method": "r²SCAN", "program": "dft", "energy_above_hull_meV_per_atom": 0}, "notes_on_the_results": {"notes": ["By their coarse meshes of k-points, the list's energies can be several meV off.", "Spins are opposed in all of the Ce–Ce pairs at 7.01 Å and in none at 8.09 Å. The spins form alternating (100) layers, 4.0 Å apart.", "This is the lowest state found from six collinear starts. The list's distances and energies, per Ce, are from rougher runs with fewer k-points, on the structure relaxed from parallel spins. With the two compared states relaxed and with the full k-points, this state lies 19.2 meV per Ce below the state without moments.", "The ground state's band edges weren't searched for again with spin–orbit coupling, so its gap with that may be too wide."]}}